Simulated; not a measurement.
{"formula": "Te", "space_group": "P3_121", "property": "relaxed structure and ground state", "method": {"name": "HSEsol", "program": "dft", "in_general": "The crystal is relaxed with density functional theory in a plane-wave PAW code, using HSEsol, a hybrid of PBEsol with a quarter of exact exchange at short range, with spin. DFT starts from a learned potential's guess (PET-MAD or PET-OMat) where that lies near the starting structure, and from the starting structure too where the guess goes far. A few collinear magnetic orders are tried wherever a moment survives, and the relaxation keeps the starting symmetry unless such an order lowers it. All this is at 0 K, for perfectly ordered crystals, without zero-point energy, spin–orbit coupling, a Hubbard U or long-range dispersion forces. Here r²SCAN relaxes each crystal first and searches its magnetic orders. HSEsol then relaxes it again on a coarser k-mesh, and its energy is corrected to the usual mesh by the change that r²SCAN shows between the two. In HSE06, where we tested it, that leaves an error of about 2 meV per atom in an insulator, and up to 20 in a metal. Where both functionals give a crystal no moments and a gap of over 0.15 eV, and r²SCAN shows that the coarser mesh displaces its structure, that is corrected in the same way.", "caveats": ["Spin–orbit coupling, which is left out, may narrow this gap. In our tests on 257 tellurides, pooled over methods from PBE and r²SCAN to hybrids and G₀W₀, it took 0.2 eV off the gap in the median, and up to 0.6.", "HSEsol keeps HSE06's screening length, which HSE06's authors chose partly by its agreement with 13 solids' measured band gaps, and this crystal may have been among them."]}, "values": {"volume_Å3_per_atom": 33.51, "density_g_per_cm3": 6.32, "formation_energy_eV_per_atom": 0.001, "band_gap_eV": 0.64, "least_direct_gap_eV": 0.67, "magnetic_order": "none"}, "structure": {"cell": {"a": 4.451, "c": 5.859}, "sites": [["Te", "3a", 0.2615, 0, "1/3"]], "relaxed_in": "HSEsol", "starting_structure": "a measured one from the Crystallography Open Database", "before_relaxation": {"space_group": "P3_121", "cell": {"a": 4.457, "c": 5.929}, "sites": [["Te", "3a", 0.2633, 0, "1/3"]]}}, "measured": ["Measured at an unlisted temperature: a = 4.457 Å and c = 5.929 Å (Cherin and Unger, Acta Crystallographica 23, 670, 1967; COD 2310839). The relaxed volume is 1.4% smaller. In the measured cell, the relaxed fractional coordinates put every atom within 0.01 Å of its measured place."], "notes_on_the_results": {"notes": ["Relaxed Te: space group P3_121, 3 atoms in the primitive cell, 33.51 Å³ per atom, 6.32 g/cm³", "Neighbours: Te has 2 Te at 2.81 Å (103° apart).", "The strongest bonds, judged by their lengths, form chains, and the shortest contact between those is Te–Te at 3.49 Å.", "Formation energy: 0.001 eV per atom, from trigonal Te (space group P3_121).", "Magnetism: no moments.", "r²SCAN had relaxed the crystal to 36.42 Å³ per atom.", "Band gap (HSEsol): 0.64 eV, indirect, from a point near k = (0.33, 0.33, 0.47) to H. At their nearest, the two edges' k-points lie 0.03 Å⁻¹ apart. The least direct gap is 0.67 eV, at H. Spin–orbit coupling, which is left out, may narrow this gap. In our tests on 257 tellurides, pooled over methods from PBE and r²SCAN to hybrids and G₀W₀, it took 0.2 eV off the gap in the median, and up to 0.6. On this structure r²SCAN's gap is 0.39 eV, and its least direct gap is 0.41 eV. Here k is in the reciprocal axes of the conventional cell."]}, "run_times": {"this_calculation": ["r²SCAN single point, 6 runs (3 atoms): from 5 s (100 k-points) to 8 s (576 k-points) on 4 vCPUs (Intel Xeon), summing to 39 s.", "r²SCAN relaxation, 2 runs (3 atoms): 11 s (240 k-points, 6 steps) and 12 s (448 k-points, 4 steps) on 4 vCPUs (Intel Xeon).", "HSEsol relaxation, 2 runs (3 atoms, 8 steps): 70 s (100 k-points) and 82 s (144 k-points) on 16 vCPUs (AMD EPYC).", "r²SCAN single point with band energies, 4 runs (3 atoms, 288 k-points): from 6 s (bands at 3 k-points) to 9 s (bands at 132 k-points) on 4 vCPUs (Intel Xeon), summing to 28 s.", "HSEsol single point with band energies (3 atoms, 144 k-points, bands at 3 k-points): 19 s on 16 vCPUs (AMD EPYC).", "Together these used 52 vCPU-minutes."]}}